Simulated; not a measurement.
{"formula": "TmCd", "space_group": "Pm-3m", "property": "plasma frequency and Fermi velocity", "method": {"name": "r²SCAN", "program": "Our DFT code and BoltzTraP2 26.3.1", "known_error": "In our tests on 28 metals, its plasma frequencies missed the measured ones by 13% in the median and were mostly too high, most of all in the magnets Fe and FeSn, at 1.7 and 2.6 times the measured."}, "notes": ["BoltzTraP2 interpolated the bands from 168 irreducible k-points. The sums over the Fermi surface are at 300 K, without spin–orbit coupling. The plasma frequency is Drude's, unscreened. All electrons are taken to have one mean free path λ, which isn't calculated. Correlations that make electrons heavier are left out.", "The remaining notes are on the crystal's structure and ground state.", "Tm is calculated as trivalent, with its 4f electrons held in the core, so their moment and levels are left out. Its PAW file is pslibrary's, regenerated with an added f projector that was set by agreement with VASP."], "structure": {"cell": {"a": 3.668}, "sites": [["Tm", "1a", 0, 0, 0], ["Cd", "1b", 0.5, 0.5, 0.5]], "relaxed_in": "r²SCAN", "starting_structure": "a measured one from the Crystallography Open Database"}, "values": {"plasma_frequency_eV": 4.85, "rms_fermi_velocity_1e5_m_per_s": 5.74, "resistivity_times_mean_free_path_1e-16_ohm_m2": 12.3}, "ground_state": {"method": "r²SCAN", "program": "our DFT code", "energy_above_hull_meV_per_atom": 0, "magnetic_order_without_4f_moments": "none"}, "run_times": {"this_property": ["Our DFT code, r²SCAN single point with band energies, 3 runs (2 atoms, 864 k-points): from 5 s (bands at 320 k-points) to 7 s (bands at 168 k-points) on 4 vCPUs, summing to 18 s.", "BoltzTraP2, band interpolation and Boltzmann transport, 2 runs (2 atoms, 3 bands): 7 s (168 irreducible k-points) and 8 s (70 irreducible k-points) on 4 vCPUs (AMD EPYC).", "Together these used 2.2 vCPU-minutes."]}}